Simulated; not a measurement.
{"formula": "Na2Dy2B2TeO10", "space_group": "P2_1/c", "property": "band gap", "method": {"name": "HSE06, without phonons or spin–orbit coupling, but for the values that name the coupling", "program": "our DFT code"}, "notes": ["Real 4f levels can lie within the gap, and absorb light below it.", "Coordinates of k are in the reciprocal axes of the conventional cell.", "The remaining notes are on the crystal's structure and ground state.", "Dy is calculated as trivalent, with its 4f electrons held in the core, so their moment and levels are left out. Its PAW file is pslibrary's, regenerated with an added f projector that was set by agreement with VASP.", "The ground state's values with spin–orbit coupling are our DFT code's without it, plus the changes that VASP finds in r²SCAN, since our DFT code can't add it with our PAW files that hold 4f electrons in the core."], "caution": "Some of these results are doubtful; see the notes after them.", "structure": {"cell": {"a": 6.29, "b": 9.949, "c": 6.735, "beta": 103.93}, "sites": [["Na", "4e", 0.412, 0.11, 0.832], ["Dy", "4e", 0.1261, 0.6672, 0.0224], ["B", "4e", 0.337, 0.0997, 0.3708], ["Te", "2a", 0, 0, 0], ["O", "4e", 0.0089, 0.1493, 0.8235], ["O", "4e", 0.1589, 0.6162, 0.3636], ["O", "4e", 0.2005, 0.0605, 0.4903], ["O", "4e", 0.2914, 0.0591, 0.1631], ["O", "4e", 0.4825, 0.6745, 0.0587]], "relaxed_in": "r²SCAN", "starting_structure": "a calculated one from the Materials Project"}, "values": {"band_gap_eV": 5.0, "gap_type": "indirect", "valence_top_at": "zone-boundary point k = (0, 0.5, 0.5)", "conduction_bottom_at": "Γ", "least_direct_gap_eV": 5.05, "least_direct_gap_at": "Γ", "band_gap_with_spin_orbit_eV": 5.0, "least_direct_gap_with_spin_orbit_eV": 5.05}, "ground_state": {"method": "r²SCAN", "program": "our DFT code", "energy_above_hull_meV_per_atom": 0, "band_gap_eV": 3.88, "band_gap_with_spin_orbit_eV": 3.88, "magnetic_order_without_4f_moments": "none"}, "notes_on_the_results": {"notes": ["Spin–orbit coupling doesn't change the gap in VASP's r²SCAN on this structure, and so is taken not to change HSE06's. That is only an estimate. The least direct gap with it is estimated in the same way. The coupling can't be added in our DFT code, since our PAW files with 4f electrons in the core are only scalar-relativistic."], "on_the_method": {"known_error": "In our tests on crystals other than halides to which it gave 4 to 6 eV, HSE06 missed 14 measured band gaps by 0.4 eV on average, nearly always too narrow, and 28 edges of absorption by as much, either way."}}, "run_times": {"this_property": ["Our DFT code, HSE06 single point with band energies (34 atoms, 12 k-points, bands at 7 k-points): 4.2 min on 16 vCPUs (AMD EPYC)."]}}